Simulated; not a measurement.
{"formula": "K2NpW3O12", "space_group": "R-3m", "property": "electric field gradients and quadrupole couplings", "method": {"name": "r²SCAN+U (U = 1 eV on Np and 3 eV on W)", "program": "dft", "known_error": "In our tests on 74 crystals, none a known magnet or with a U, 83 quadrupole couplings lay typically 10% from the measured ones, but small ones can be far off, and in four salts with nearly degenerate d orbitals Fe's Mössbauer splittings were mostly 1.6 to 3 times too large."}, "notes": ["The gradients are for atoms at rest. Vzz is the tensor's principal value of largest size. A coupling is the size of eQVzz/h, for the isotope's tabulated quadrupole moment Q (Stone, IAEA, INDC(NDS)-0833, 2021). A site's number counts its element's sites in the structure's order.", "Spin–orbit coupling is left out, which can move the gradients at and beside Np and W. In our tests it moved some heavy elements' by next to nothing, and Bi's in Bi₂Se₃ by over half.", "We haven't compared a gradient at W with measurement, so the known error doesn't cover it.", "The gradients are those of the magnetic state, whose order, uneven filling of the orbitals or slight distortion can give a site a gradient or an asymmetry that the structure's symmetry forbids. Where it makes a site's atoms differ, the largest is given. An NQR line leaves out the hyperfine field of that order, which would split it.", "The remaining notes are on the crystal's structure and ground state.", "The ground state's moments on neptunium are the spins alone, without the orbital moments that spin–orbit coupling brings. The real moments on neptunium, and their order, may be quite different, or they may vanish.", "With spin–orbit coupling a gap in r²SCAN+U is usually too narrow, so it needn't be nearer the real one than the gap without.", "r²SCAN+U can choose the wrong magnetic order, or give one to a crystal that really has none."], "caution": "Some of these results are doubtful; see the notes after them.", "values": {"sites": {"K": {"Vzz_1e21_V_per_m2": 0.55, "asymmetry": 0.0, "Vzz_axis": "along c", "isotope": "39K", "quadrupole_coupling_size_MHz": 0.802, "highest_NQR_line_MHz": 0.401}, "Np": {"Vzz_1e21_V_per_m2": null}, "W": {"Vzz_1e21_V_per_m2": -21.7, "asymmetry": 0.63}, "O1": {"Vzz_1e21_V_per_m2": 3.8, "asymmetry": 0.9, "isotope": "17O", "quadrupole_coupling_size_MHz": 2.35, "highest_NQR_line_MHz": 0.632}, "O2": {"Vzz_1e21_V_per_m2": 0.73, "asymmetry": 0.41, "isotope": "17O", "quadrupole_coupling_size_MHz": 0.45, "highest_NQR_line_MHz": 0.131}}}, "structure": {"cell": {"a": 7.383, "c": 18.81}, "sites": [["K", "6c", 0, 0, 0.3373], ["Np", "3a", 0, 0, 0], ["W", "9d", 0.5, 0, 0.5], ["O", "18h", 0.1204, 0.8796, 0.1788], ["O", "18h", 0.1433, 0.8567, 0.9325]], "relaxed_in": "r²SCAN+U (U = 1 eV on Np and 3 eV on W)", "starting_structure": "a calculated one from the Alexandria database"}, "ground_state": {"method": "r²SCAN+U", "program": "dft", "energy_above_hull_meV_per_atom": 67, "magnetic_order": "antiferromagnetic"}, "notes_on_the_results": {"notes": ["In 10²¹ V/m², Vzz comes out as +7.43 (asymmetry 0.00) at Np. That isn't given as a value, since the f shell may be partly filled, and this calculation can't be relied on for which of its orbitals are filled.", "Where the asymmetry is near 1, Vzz's sign and axis say little.", "The remaining notes are on the crystal's structure and ground state.", "The spins lie 7.4 Å or more apart and hardly couple, so they would be paramagnetic at all but the lowest temperatures.", "The electrons with a U may settle in several states, and this is the lowest that a search found in this cell.", "The ground state's band edges weren't searched for again with spin–orbit coupling, so its gap with that may be too wide."]}, "run_times": {"this_property": ["r²SCAN+U single point with electric field gradients (36 atoms, 64 k-points, spin-polarised): 30 s on 16 vCPUs (Intel Xeon)."]}}